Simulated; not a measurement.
{"formula": "KCePdSe3", "space_group": "P2_1/m", "property": "plasma frequency and Fermi velocity", "method": {"name": "r²SCAN+rVV10", "program": "The DFT code and BoltzTraP2 26.3.1", "known_error": "In our tests on 28 metals, its plasma frequencies missed the measured ones by 13% in the median and were mostly too high, most of all in the magnets Fe and FeSn, at 1.7 and 2.6 times the measured."}, "notes": ["BoltzTraP2 interpolated the bands from 462 irreducible k-points. The sums over the Fermi surface are at 300 K, without spin–orbit coupling. The plasma frequency is Drude's, unscreened. All electrons are taken to have one mean free path λ, which isn't calculated. Correlations that make electrons heavier are left out.", "Where Ce's 4f states lie at the Fermi level, their correlation can make the real velocity and plasma frequency far lower.", "The remaining notes are on the crystal's structure and ground state.", "r²SCAN leaves the 4f electron of trivalent Ce at the Fermi level, which can make an insulator a metal. A partly filled 4f shell has several states in r²SCAN, and a calculation can end in one that is up to 0.1 eV per atom above the lowest."], "caution": "Some of these results are doubtful; see the notes after them.", "values": {"plasma_frequency_eV": 1.36, "rms_fermi_velocity_1e5_m_per_s": 2.82, "resistivity_times_mean_free_path_1e-16_ohm_m2": 75.4, "lowest_plasma_frequency_eV": 0.18, "highest_plasma_frequency_eV": 2.32, "resistivity_times_mean_free_path_along_best_axis_1e-16_ohm_m2": 25.9, "resistivity_times_mean_free_path_along_worst_axis_1e-16_ohm_m2": null}, "structure": {"cell": {"a": 8.736, "b": 4.23, "c": 9.443, "beta": 106.29}, "sites": [["K", "2e", 0.2025, 0.25, 0.2417], ["Ce", "2e", 0.6888, 0.25, 0.1584], ["Pd", "2e", 0.0904, 0.25, 0.5773], ["Se", "2e", 0.1068, 0.25, 0.8663], ["Se", "2e", 0.5406, 0.25, 0.84], ["Se", "2e", 0.786, 0.25, 0.4724]], "relaxed_in": "r²SCAN+rVV10", "starting_structure": "a calculated one from the Alexandria database"}, "ground_state": {"method": "r²SCAN+rVV10", "program": "dft", "energy_above_hull_meV_per_atom": 100, "magnetic_order": "none"}, "notes_on_the_results": {"notes": ["The plasma frequency is 2.32 eV along b, 0.34 at 2° from c and 0.18 at 2° from the normal to the bc plane, with a root mean square of 1.36. On their own k-mesh, these sums have 0.25 states per eV and atom at the Fermi level.", "The resistivity times λ is 25.9 × 10⁻¹⁶ Ω m² along b, 1200 along c and 3700 normal to the bc plane, with a harmonic mean of 75.4. A product of over 999 isn't given as a value, since it is only rough, and the k-mesh's noise can make it far too low.", "A plasma frequency under 0.2 eV may be mostly the k-mesh's noise.", "Its free electrons move almost only along one direction. Such a metal often opens a gap by a Peierls distortion, which needs a larger cell or less symmetry than the relaxation allows."]}, "run_times": {"this_property": ["r²SCAN+rVV10 single point with band energies, 5 runs (12 atoms, 144 k-points): from 32 s (bands at 72 k-points) to 60 s (bands at 320 k-points) on 16 vCPUs (Intel Xeon), summing to 3.8 min.", "BoltzTraP2, band interpolation and Boltzmann transport, 3 runs (12 atoms, 11 bands): from 4 s (72 irreducible k-points) to 5 s (462 irreducible k-points) on 4 vCPUs (AMD EPYC), summing to 14 s.", "Together these used 61 vCPU-minutes."]}}